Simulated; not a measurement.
{"material": "amorphous SiO₂/largely crystalline HfO₂ with an oxide layer of 50% Ge and 50% Mo", "family": "dipole layers between amorphous silica and largely crystalline hafnia", "design": {"dopant": "Mo", "codopant": "Ge", "share": 50}, "added_cations_1e14_per_cm2": {"Ge": 3.63, "Mo": 3.63}, "method": "Learned potentials made this structure. NEP89 quenched the two films, and PET-MAD relaxed them, and then, with every mass set to 25 u, melted the middle of the stack at 5000 K, held it at 3200 K for 4.5 ps, cooled it to 1400 K in 9 ps and then to 100 K, and relaxed it. r²SCAN at 500 eV (PAW, Γ point, dipole correction) then relaxed it for up to 12 steps, towards 0.12 eV/Å. Atoms tagged 0 stayed where the potentials put them, and those tagged 2 moved as one body. The undoped stacks' and crystalline oxides' values were calculated beforehand in the DFT code, with the same PAW files. A threshold shift is the vacuum step of a blank, which is the same stack with a layer of HfO₂, less this stack's.", "check_against_measurements": "This method missed its check: for six elements, differences between mean shifts were 0.32 V off, where 0.25 was allowed and predicting no change gives 0.44. That supports a large change's direction, and not its size. The other quantities are unchecked. No measured shift was compared for Ge. No measured shift was compared for Mo.", "limits": "There is no silicon channel, gate metal or fixed charge, and the layer was put at the interface by hand. The potentials have no explicit long-range electrostatics. PET-MAD's energies favour large dipoles more than r²SCAN's do, so it probably exaggerates differences between layers. The slab's free faces can set its gap. The melt's height is fixed by an assumed volume for each oxide, which the added thickness mostly repeats.", "note": "This is one small glass. Its step scatters from glass to glass by 0.6 to 1.2 V, depending on the layer, so only the mean of many is a prediction. A state's shares are as the DFT code divides it among the atoms, and another division would give other shares.", "zero_of_the_shifts": "The blank only adds HfO₂ to HfO₂, which should shift nothing, yet its vacuum step lies 0.26 ± 0.05 V from that of the stack with no layer, for an unknown cause. So the zero of these shifts is unsure by about that much, and those from the blank were mostly more negative than the measured ones.", "threshold_shift_of_all_cells_V": {"mean": -0.362, "standard_error": 0.067, "cells": 127, "mean_from_the_stack_with_no_layer": -0.097}, "r2SCAN": {"vacuum_step_hafnia_less_silica_eV": -1.6, "slab_gap_eV": 2.436, "highest_filled_state_shares": {"O": 0.95, "Si": 0.0, "Hf": 0.04, "Ge": 0.01, "Mo": 0.0}, "lowest_empty_state_shares": {"O": 0.37, "Si": 0.0, "Hf": 0.05, "Ge": 0.0, "Mo": 0.58}, "threshold_shift_V": 0.602, "largest_force_left_eV_per_angstrom": 0.055, "dopants": {"Ge": {"effective_coordination_number": 3.95, "oxygen_bond_angstrom": 1.768, "share_of_its_oxygens_on_Si": 0.36, "share_of_its_oxygens_on_Hf": 0.43}, "Mo": {"effective_coordination_number": 4.31, "oxygen_bond_angstrom": 1.806, "share_of_its_oxygens_on_Si": 0.17, "share_of_its_oxygens_on_Hf": 0.56}}, "Si_O_Si_bridges": 44, "oxygens_on_one_Si": 8, "O_O_bonds": 0}, "structure_from_the_learned_potentials": {"cell_angstrom": [10.5, 10.5, 30.0], "elements": "O O Si Si Si Si O Si O O O Si O O O O O O O O Si Si Si Si O O O O O O O Si O O O O O O Si O Si O O O Si Si Si Si O O Si Si Si O O O Si O O O O O O Si Si Si O O O O O O Hf O O O Hf O Hf O O Hf Hf O Hf O O O O Hf O Hf Hf O O O O O O O O O O O O O O O O Hf O O Hf Hf O Hf O O O O Hf Hf Hf O Hf Hf Hf Hf O O O O O O Hf O O O O Hf Hf O O Hf O O O O Ge O O O O O O Ge Mo O O O Mo O O O Ge Mo O O O Ge Mo O", "tags": "0100001111100111010100100100001000100110110110111110111110110001001100001121112222212221222111221122212121111112122221121212122112112221121121211111111111111111111111111111", "positions_angstrom": [[1.488, 1.186, 6.998], [3.696, 1.375, 10.135], [5.208, 3.607, 6.342], [2.001, 6.512, 8.563], [0.108, 1.765, 7.693], [2.524, 10.424, 6.772], [0.345, 3.838, 13.286], [7.406, 1.79, 14.228], [6.634, 4.234, 10.276], [2.953, 2.127, 12.79], [8.248, 3.065, 13.697], [10.142, 4.735, 7.993], [2.964, 9.984, 8.291], [0.516, 3.216, 19.366], [4.65, 9.373, 10.116], [7.775, 9.794, 10.96], [0.076, 7.246, 5.199], [0.054, 6.399, 16.064], [6.92, 10.474, 6.211], [7.603, 0.475, 13.315], [5.449, 0.636, 6.545], [6.545, 5.991, 6.484], [5.412, 4.647, 11.33], [3.738, 6.014, 6.207], [5.057, 3.62, 7.959], [9.512, 2.457, 11.479], [7.717, 6.801, 5.728], [5.443, 2.107, 5.866], [2.614, 6.814, 5.375], [1.752, 9.341, 5.841], [2.005, 7.381, 9.927], [5.653, 4.68, 9.022], [9.348, 0.839, 7.184], [1.266, 7.563, 7.567], [10.096, 8.825, 9.944], [9.539, 5.99, 7.172], [3.376, 6.123, 7.792], [3.345, 10.142, 12.164], [9.024, 5.825, 10.59], [9.103, 8.836, 6.314], [4.403, 8.963, 11.678], [0.2, 1.654, 9.272], [10.342, 3.314, 7.212], [0.936, 0.7, 11.574], [9.347, 3.615, 12.612], [9.23, 7.217, 6.128], [4.19, 1.783, 11.662], [6.747, 10.336, 12.095], [4.541, 5.292, 10.069], [9.205, 4.759, 9.348], [0.418, 2.023, 10.807], [4.172, 0.146, 9.17], [0.677, 7.873, 10.746], [8.681, 4.944, 11.931], [10.428, 6.492, 11.082], [1.138, 8.678, 12.077], [1.735, 10.135, 12.449], [7.96, 9.428, 8.408], [1.47, 3.268, 10.913], [8.118, 7.175, 10.171], [6.523, 4.466, 5.916], [3.907, 4.44, 5.779], [3.986, 0.092, 6.025], [8.45, 8.788, 9.853], [1.427, 7.761, 5.95], [8.323, 10.082, 6.982], [5.563, 5.576, 12.632], [4.716, 3.298, 11.742], [5.176, 6.732, 6.017], [1.083, 5.178, 8.603], [6.45, 5.825, 8.135], [5.37, 0.556, 8.164], [7.388, 1.411, 20.675], [4.322, 5.266, 19.494], [7.502, 4.048, 22.979], [2.625, 7.044, 17.076], [4.367, 7.972, 16.589], [9.038, 0.229, 17.586], [7.503, 7.828, 24.358], [0.507, 6.582, 22.776], [4.003, 4.053, 22.988], [5.753, 5.164, 23.262], [4.001, 7.831, 24.364], [8.321, 8.529, 15.421], [5.753, 10.42, 23.27], [0.503, 4.052, 22.988], [9.252, 1.282, 24.751], [5.471, 3.296, 17.002], [2.252, 1.287, 24.758], [4.002, 2.583, 24.382], [5.753, 1.284, 24.748], [0.367, 6.794, 20.604], [7.228, 7.364, 19.443], [3.968, 2.764, 19.026], [2.253, 8.98, 24.795], [2.252, 3.732, 24.801], [2.33, 2.624, 20.976], [0.706, 0.254, 19.462], [9.249, 3.728, 24.8], [0.505, 9.306, 22.978], [3.995, 1.334, 22.795], [6.164, 7.628, 17.65], [2.251, 6.537, 24.742], [0.428, 9.244, 16.082], [7.501, 1.33, 22.793], [9.48, 3.341, 17.232], [5.782, 7.335, 20.712], [7.363, 5.299, 19.155], [7.384, 9.564, 19.095], [5.789, 3.813, 19.013], [3.392, 0.21, 19.064], [3.99, 6.582, 22.778], [7.254, 9.366, 16.957], [0.504, 7.83, 24.363], [5.755, 8.976, 24.79], [2.253, 10.426, 23.276], [7.503, 9.302, 22.972], [9.09, 7.847, 20.41], [9.552, 5.283, 21.035], [4.001, 9.307, 22.978], [9.506, 9.537, 19.297], [0.502, 2.583, 24.383], [4.052, 1.477, 20.644], [9.254, 6.532, 24.73], [0.46, 1.767, 20.766], [9.252, 5.163, 23.262], [2.252, 5.17, 23.267], [3.87, 6.877, 20.624], [5.717, 0.281, 21.116], [5.756, 3.729, 24.801], [7.525, 2.636, 19.003], [2.417, 0.08, 21.236], [5.751, 6.535, 24.729], [0.504, 1.334, 22.796], [7.502, 2.581, 24.379], [2.172, 5.48, 20.955], [9.148, 0.18, 21.014], [9.251, 8.973, 24.788], [0.342, 5.794, 18.805], [9.146, 4.077, 19.434], [9.254, 10.42, 23.271], [2.11, 4.402, 17.434], [7.501, 6.576, 22.774], [2.439, 4.039, 19.407], [5.51, 9.604, 16.174], [0.817, 8.408, 19.063], [5.805, 9.071, 12.492], [2.96, 9.609, 16.561], [1.312, 5.936, 17.253], [2.173, 8.071, 21.098], [2.702, 5.246, 12.822], [4.333, 7.064, 14.813], [8.919, 8.022, 17.831], [3.755, 7.557, 12.062], [0.96, 1.143, 17.113], [4.07, 6.311, 13.262], [1.696, 0.069, 15.886], [5.807, 2.163, 14.357], [7.798, 1.411, 15.778], [1.651, 10.388, 14.048], [2.284, 9.444, 19.719], [3.61, 8.254, 19.102], [10.311, 1.661, 15.014], [3.901, 4.179, 14.915], [9.728, 7.926, 16.245], [4.534, 2.762, 15.566], [9.11, 2.69, 20.926], [3.196, 1.602, 15.74], [5.636, 0.989, 11.757], [1.98, 3.678, 12.56], [9.548, 1.731, 16.548], [5.763, 2.826, 20.808]]}, "structure_after_r2SCAN": {"cell_angstrom": [10.5, 10.5, 30.0], "elements": "O O Si Si Si Si O Si O O O Si O O O O O O O O Si Si Si Si O O O O O O O Si O O O O O O Si O Si O O O Si Si Si Si O O Si Si Si O O O Si O O O O O O Si Si Si O O O O O O Hf O O O Hf O Hf O O Hf Hf O Hf O O O O Hf O Hf Hf O O O O O O O O O O O O O O O O Hf O O Hf Hf O Hf O O O O Hf Hf Hf O Hf Hf Hf Hf O O O O O O Hf O O O O Hf Hf O O Hf O O O O Ge O O O O O O Ge Mo O O O Mo O O O Ge Mo O O O Ge Mo O", "tags": "0100001111100111010100100100001000100110110110111110111110110001001100001121112222212221222111221122212121111112122221121212122112112221121121211111111111111111111111111111", "positions_angstrom": [[1.488, 1.186, 6.998], [3.653, 1.346, 10.131], [5.208, 3.607, 6.342], [2.001, 6.512, 8.563], [0.108, 1.765, 7.693], [2.524, 10.424, 6.772], [0.32, 3.705, 13.338], [7.272, 1.79, 14.166], [6.617, 4.175, 10.267], [2.958, 2.017, 12.809], [8.187, 3.027, 13.674], [10.142, 4.735, 7.993], [2.964, 9.984, 8.291], [0.576, 2.507, 19.33], [4.642, 9.352, 10.108], [7.762, 9.748, 10.953], [0.076, 7.246, 5.199], [0.061, 5.694, 15.932], [6.92, 10.474, 6.211], [7.541, 0.448, 13.305], [5.449, 0.636, 6.545], [6.545, 5.991, 6.484], [5.39, 4.587, 11.304], [3.738, 6.014, 6.207], [5.057, 3.62, 7.959], [9.49, 2.405, 11.475], [7.717, 6.801, 5.728], [5.443, 2.107, 5.866], [2.614, 6.814, 5.375], [1.752, 9.341, 5.841], [2.011, 7.377, 9.925], [5.653, 4.68, 9.022], [9.348, 0.839, 7.184], [1.266, 7.563, 7.567], [10.084, 8.787, 9.922], [9.539, 5.99, 7.172], [3.376, 6.123, 7.792], [3.316, 10.067, 12.148], [9.021, 5.789, 10.588], [9.103, 8.836, 6.314], [4.387, 8.905, 11.659], [0.204, 1.64, 9.273], [10.342, 3.314, 7.212], [0.909, 0.641, 11.58], [9.331, 3.552, 12.618], [9.23, 7.217, 6.128], [4.168, 1.735, 11.646], [6.72, 10.3, 12.064], [4.548, 5.297, 10.068], [9.197, 4.736, 9.34], [0.406, 1.976, 10.817], [4.172, 0.146, 9.17], [0.66, 7.832, 10.719], [8.701, 4.899, 11.933], [10.431, 6.446, 11.054], [1.108, 8.608, 12.062], [1.71, 10.056, 12.425], [7.96, 9.428, 8.408], [1.465, 3.203, 10.97], [8.114, 7.142, 10.17], [6.523, 4.466, 5.916], [3.907, 4.44, 5.779], [3.986, 0.092, 6.025], [8.441, 8.756, 9.839], [1.427, 7.761, 5.95], [8.323, 10.082, 6.982], [5.559, 5.482, 12.624], [4.636, 3.263, 11.689], [5.176, 6.732, 6.017], [1.083, 5.178, 8.603], [6.45, 5.825, 8.135], [5.37, 0.556, 8.164], [7.439, 0.601, 20.507], [4.395, 4.489, 19.45], [7.557, 3.249, 22.839], [2.606, 6.282, 16.987], [4.313, 7.375, 16.713], [8.967, -0.4, 17.325], [7.558, 7.03, 24.218], [0.563, 5.783, 22.637], [4.058, 3.255, 22.849], [5.808, 4.365, 23.122], [4.056, 7.033, 24.224], [8.282, 7.799, 15.32], [5.808, 9.621, 23.131], [0.558, 3.254, 22.848], [9.307, 0.484, 24.611], [5.296, 3.004, 16.871], [2.307, 0.489, 24.618], [4.057, 1.785, 24.242], [5.808, 0.486, 24.608], [0.413, 6.045, 20.479], [7.305, 6.612, 19.402], [4.05, 1.99, 18.9], [2.308, 8.181, 24.655], [2.308, 2.933, 24.661], [2.405, 1.839, 20.856], [0.776, -0.46, 19.279], [9.304, 2.929, 24.66], [0.56, 8.508, 22.838], [4.05, 0.536, 22.655], [6.217, 6.911, 17.643], [2.306, 5.738, 24.602], [0.409, 8.572, 15.854], [7.556, 0.531, 22.653], [9.56, 2.779, 17.23], [5.834, 6.597, 20.624], [7.408, 4.567, 19.083], [7.484, 8.898, 19.024], [5.846, 3.074, 18.879], [3.475, -0.554, 18.951], [4.046, 5.784, 22.638], [7.25, 8.595, 16.917], [0.56, 7.031, 24.223], [5.81, 8.177, 24.65], [2.308, 9.627, 23.136], [7.558, 8.504, 22.832], [9.176, 7.156, 20.284], [9.592, 4.555, 20.935], [4.056, 8.508, 22.838], [9.586, 8.824, 19.12], [0.558, 1.784, 24.243], [4.126, 0.706, 20.516], [9.309, 5.734, 24.59], [0.5, 1.006, 20.645], [9.308, 4.365, 23.122], [2.307, 4.371, 23.127], [3.928, 6.128, 20.508], [5.769, -0.511, 20.989], [5.811, 2.931, 24.661], [7.551, 1.862, 18.817], [2.437, -0.695, 21.098], [5.806, 5.737, 24.589], [0.559, 0.536, 22.656], [7.558, 1.782, 24.239], [2.208, 4.735, 20.802], [9.249, -0.575, 20.872], [9.306, 8.174, 24.648], [0.273, 5.085, 18.678], [9.194, 3.345, 19.336], [9.309, 9.621, 23.131], [2.095, 3.667, 17.385], [7.556, 5.778, 22.634], [2.519, 3.26, 19.313], [5.491, 8.986, 16.304], [0.886, 7.677, 18.893], [5.78, 9.046, 12.484], [2.902, 8.957, 16.592], [1.284, 5.195, 17.154], [2.224, 7.325, 20.946], [2.673, 5.158, 12.785], [4.296, 6.723, 14.833], [8.995, 7.336, 17.705], [3.765, 7.494, 12.076], [0.919, 0.54, 16.918], [4.046, 6.192, 13.218], [1.658, -0.586, 15.835], [5.678, 2.161, 14.205], [7.56, 1.422, 15.749], [1.586, 10.229, 14.035], [2.337, 8.7, 19.574], [3.692, 7.479, 18.959], [10.016, 1.211, 14.912], [3.359, 3.712, 14.922], [9.727, 7.217, 16.081], [4.318, 2.428, 15.47], [9.125, 1.916, 20.784], [3.331, 1.005, 15.739], [5.621, 0.958, 11.704], [1.97, 3.569, 12.628], [9.286, 1.233, 16.433], [5.835, 2.029, 20.671]]}, "run_times": ["melt and quench of 2 cells with the learned potential PET-MAD, 64 runs (172 atoms): 2,213 to 8,244 s each on 4 vCPUs (AMD EPYC, Intel Xeon).", "r²SCAN relaxation, 128 runs (172 atoms): 115 to 1,035 s each on 16 vCPUs (AMD EPYC, Intel Xeon).", "HSE06 single point, 4 runs (172 atoms): 483 to 725 s each on 16 vCPUs (AMD EPYC, Intel Xeon)."]}